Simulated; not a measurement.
{"formula": "VPd5P", "space_group": "P4/mmm", "property": "magnetic ground state among collinear orders", "method": {"name": "r²SCAN", "program": "dft", "known_error": "On metals of V to Ni other than oxides and halides in our tests, it told rightly whether a magnet has a net moment or is an antiferromagnet in 82 of 96, made strong magnets' net moments 14% too large on average, and gave moments to 13 of 22 that have no magnetic order. Its competing phases and elements may have used any of our builds. Put on one zero, their energies agreed within 0.13 meV per atom in nine of ten, but about one magnetic run in fifty ended in another state."}, "notes": ["The moments are spins alone, and a site's is that within a sphere whose radius is about 0.4 of its atom's shortest bond.", "The polarisation is averaged over about 0.1 eV.", "Moments that are too large can reverse the polarisation's sign, as they do in iron.", "In our tests r²SCAN made most magnetic metals' net moments too large, a few by over half. A weak moment can be several times too large, and even a large one may not be real."], "caution": "Some of these results are doubtful; see the notes after them.", "structure": {"cell": {"a": 3.898, "c": 6.835}, "sites": [["V", "1a", 0, 0, 0], ["Pd", "1c", 0.5, 0.5, 0], ["Pd", "4i", 0, 0.5, 0.2909], ["P", "1d", 0.5, 0.5, 0.5]], "relaxed_in": "r²SCAN", "starting_structure": "a calculated one from the Alexandria database"}, "values": {"magnetic_order": "ferromagnetic", "kind_of_order_is_decided_in_this_method": true, "net_moment_μB_per_formula_unit": 2.18, "magnetisation_T": 0.24, "site_moments_μB": {"V": 2.01}, "spin_polarisation_at_fermi_level_percent": 58, "list_of_orders": [{"order": "parallel spins", "energy_meV_per_magnetic_atom": 0}, {"order": "spins opposed in all of the V–V pairs at 3.90 Å and none at 6.84 Å", "energy_meV_per_magnetic_atom": 1.9}, {"order": "spins opposed in all of the V–V pairs at 3.90 Å and all at 6.84 Å", "energy_meV_per_magnetic_atom": 9.8}, {"order": "spins opposed in none of the V–V pairs at 3.90 Å and half at 6.84 Å", "energy_meV_per_magnetic_atom": 11.6}]}, "ground_state": {"method": "r²SCAN", "program": "dft", "energy_above_hull_meV_per_atom": 0}, "notes_on_the_results": {"notes": ["By their coarse meshes of k-points, the list's energies can be several meV off.", "This is the lowest state found from eight collinear starts. The list's distances and energies, per V, are from rougher runs with fewer k-points, on the structure relaxed from parallel spins. With the two compared states relaxed and with the full k-points, the best other state lies 7.5 meV per V higher. The list leaves out further states, from +26 up."]}}